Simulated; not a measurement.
{"formula": "NdIrGe", "space_group": "Pnma", "property": "Mössbauer parameters", "of": {"nucleus": "193Ir"}, "method": {"name": "r²SCAN", "program": "our DFT code", "known_error": "These runs use's own PAW data, which differ from the ground state's."}, "notes": ["Spin–orbit coupling is left out, which can move the gradients at and beside Ir. In our tests it moved some heavy elements' by next to nothing, and Bi's in Bi₂Se₃ by over half.", "The remaining notes are on the crystal's structure and ground state.", "Nd is calculated as trivalent, with its 4f electrons held in the core, so their moment and levels are left out. Its PAW file is pslibrary's, regenerated with an added f projector that was set by agreement with VASP.", "The ground state's values with spin–orbit coupling are our DFT code's without it, plus the changes that VASP finds in r²SCAN, since our DFT code can't add it with our PAW files that hold 4f electrons in the core."], "caution": "The crystal's structure or ground state is in some doubt; see the notes after the results.", "values": {"sites": {"Ir": {"isomer_shift_mm_per_s": 0.49, "quadrupole_splitting_mm_per_s": 3.38, "Vzz_1e21_V_per_m2": 21.7, "asymmetry": 0.2, "Vzz_axis": "at 83° to its shortest bond (to Ge)"}}}, "structure": {"cell": {"a": 7.203, "b": 4.456, "c": 7.498}, "sites": [["Nd", "4c", 0.0164, 0.25, 0.1959], ["Ir", "4c", 0.3036, 0.25, 0.9094], ["Ge", "4c", 0.1779, 0.25, 0.585]], "relaxed_in": "r²SCAN", "starting_structure": "a calculated one from the Materials Project"}, "ground_state": {"method": "r²SCAN", "program": "our DFT code", "energy_above_hull_meV_per_atom": 11, "magnetic_order_without_4f_moments": "none"}, "notes_on_the_results": {"notes": ["The parameters are for atoms at rest. Velocities are for the γ ray of 73 keV. The splitting has the sign of eQVzz, for the ground level's tabulated quadrupole moment Q of +751 mb (Stone, IAEA, INDC(NDS)-0833, 2021).", "By Löwdin's projections in our DFT code, Ir's d orbitals hold 8.09 electrons, and dxy + dx²−y² − (dxz + dyz)/2 − dz² is 0.00, with z along the axis of Vzz. These counts move charge from anions to cations, so they compare only between sites with like neighbours, and to about 0.03 electron. A positive imbalance makes Vzz more positive, but uneven p orbitals, which aren't counted, often outweigh it.", "The isomer shift is against Ir metal, from the density at the nucleus by a straight line that is fitted to the measured shifts of 7 sites. So few sites make the known error itself unsure, and five of them are complex ions, which we calculated in salts of our own choice. Any hyperfine field from the 4f moments of Nd is left out.", "The remaining notes are on the crystal's structure and ground state.", "Learned potentials relaxed some other structures of this formula and put them higher, and DFT didn't calculate them, so one may still be lower."]}, "run_times": {"this_property": ["Our DFT code, r²SCAN single point with electric field gradients (12 atoms, 720 k-points): 2.8 min on 4 vCPUs (Intel Xeon).", "Our DFT code, r²SCAN single point with electric field gradients on a coarser k-mesh as a check (12 atoms, 400 k-points): 35 s on 4 vCPUs (Intel Xeon).", "Our DFT code, r²SCAN single point (12 atoms, 400 k-points): 15 s on 16 vCPUs (AMD EPYC).", "Together these used 18 vCPU-minutes."]}}